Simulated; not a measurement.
{"material": "Ga0.75Sc0.25N with In on 16.7% of the cation sites, stress-free", "series": ["Wurtzites with 8 In on cation sites, in a cell of 48 formula units, stress-free: the host changes", "Ga0.75Sc0.25N with 8 X on cation sites, in a cell of 48 formula units, stress-free: the element X changes", "Ga0.75Sc0.25N with n In on cation sites, in a cell of 48 formula units, stress-free: the number n changes"], "method": "Plane-wave PAW DFT in our DFT code, with static nuclei, in a neutral periodic cell of 48 formula units, Ga28Sc12In8N48. Structures were searched with the learned potential PET-MAD, which also proposed the steps, and relaxed on r²SCAN+rVV10's forces at the k-point (¼, ¼, ¼). Values in r²SCAN, PBEsol and LDA are each relaxed again in that functional, on its own lattice, and HSE06's are single points on the r²SCAN+rVV10 structures. Energies, gaps and charges are taken on four k-points that include Γ, after a search for lower electronic states, which also tries spin in the main method, and in the others if the gap is narrow. A gap is between the last filled and the first empty level there, a defect's included. The smooth cutoff is centred at 570 eV, or 510 eV in HSE06. The cell's size and c/a are free, and it keeps its hexagonal or cubic shape. The cations are in one fixed quasi-random arrangement. Coordinations are Hoppe's effective ones, with their weighted bond lengths. The layered structure is the wurtzite's own cell, relaxed with each column's mean buckling held at zero, so it needn't be a minimum. Rock salt and zinc blende have a quasi-random arrangement of their own. Two cells' levels are lined up by the mean electrostatic potential at their N atoms. There is no vibrational, surface or interface energy.", "known_errors": ["The checks against measurements give mean differences, for r²SCAN+rVV10 unless another method is named. Our marks were set beforehand. A value's is in brackets, and changes between compositions or stresses have to be within 50% of their size, with 80% going the right way.", "The lattice constant a, against AlScN and GaScN films: 0.8% off on 13 values (mark 1%); the changes are 31% off; 9 of 9 go the right way. This met our marks.", "The ratio c/a, against AlScN, AlBN, GaScN and ZnMgO films: 0.9% off on 20 values (mark 1.5%); the changes are 33% off; 12 of 12 go the right way. This met our marks.", "The HSE06 gap, against AlScN, AlBN, AlYN and ZnMgO films: 12% off on 13 values (mark 10%); the changes are 39% off; 7 of 8 go the right way. This missed our marks.", "The dopant's share past which rock salt is lower than wurtzite, against where it first appears in films: 33% off on 4 values (mark 25%). This missed our marks. It's 49% against 35 to 40% in AlScN, 37% against 58% in ZnMgO, and 19% against 30% in AlCrN.", "Other dopants weren't checked, nor the effects of vacancies or strain.", "VASP's r²SCAN+rVV10 differs by 1% on 7 energies (of 339 meV per formula unit on average).", "In undoped crystals, on 33 energies (of 350 meV per formula unit on average), the differences from the RPA are 3% for r²SCAN+rVV10, 5% for r²SCAN, 9% for PBEsol, 6% for LDA and 4% for HSE06.", "A doped cell's stress-free phases are searched twice, the second time harder. So a lower form may remain.", "Another quasi-random arrangement of the dopants changed 36 energies between phases by 5% on average, and 27 meV per formula unit at most."], "energy_over_the_wurtzite_phase_meV_per_formula_unit": {"layered hexagonal (held flat)": {"r²SCAN+rVV10": 242.8, "r²SCAN": 253.7, "PBEsol": 227.5, "LDA": 230.7, "HSE06": 255.3, "methods_agree_on_the_sign": "yes"}, "rock salt": {"r²SCAN+rVV10": 416.4, "r²SCAN": 473.9, "PBEsol": 405.0, "LDA": 400.6, "HSE06": 491.9, "methods_agree_on_the_sign": "yes"}, "zinc blende": {"r²SCAN+rVV10": 47.9, "r²SCAN": 47.8, "PBEsol": 41.5, "LDA": 41.2, "HSE06": 52.5, "methods_agree_on_the_sign": "yes"}}, "lowest_of_these": {"r²SCAN+rVV10": "wurtzite", "r²SCAN": "wurtzite", "PBEsol": "wurtzite", "LDA": "wurtzite", "HSE06": "wurtzite"}, "changes": {"from": "GaN with Sc on 25% of the cation sites, stress-free", "the layered hexagonal (held flat) phase's energy over the wurtzite phase's, in meV per formula unit": {"r²SCAN+rVV10": -25.4, "r²SCAN": -25.1, "PBEsol": -20.8, "LDA": -21.4, "HSE06": -20.8, "methods_agree_on_the_sign": "yes"}, "the rock salt phase's energy over the wurtzite phase's, in meV per formula unit": {"r²SCAN+rVV10": -56.0, "r²SCAN": -54.9, "PBEsol": -41.8, "LDA": -43.0, "HSE06": -44.9, "methods_agree_on_the_sign": "yes"}, "the zinc blende phase's energy over the wurtzite phase's, in meV per formula unit": {"r²SCAN+rVV10": -4.0, "r²SCAN": -3.8, "PBEsol": -5.3, "LDA": -5.9, "HSE06": -4.1, "methods_agree_on_the_sign": "yes"}, "the wurtzite phase's gap, in eV": {"r²SCAN+rVV10": -0.55, "r²SCAN": -0.54, "PBEsol": -0.5, "LDA": -0.53, "HSE06": -0.59, "methods_agree_on_the_sign": "yes"}, "the wurtzite phase's last filled and first empty levels, in eV": {"HSE06": [0.09, -0.5]}}, "phases": {"wurtzite": {"search": "PET-MAD relaxed 51 starts, of which 51 kept this phase, and r²SCAN+rVV10 refined 2.", "r²SCAN+rVV10": {"a_A": 3.324, "c_A": 5.288, "c_over_a": 1.591, "mean_u": 0.3832, "least_and_most_buckling_of_a_column_A": [0.49, 0.71], "volume_per_cation_site_A3": 25.29, "by_element": {"Ga": {"coordination": 4.0, "bond_A": 1.962, "bader_charge_e": 1.64}, "In": {"coordination": 4.0, "bond_A": 2.132, "bader_charge_e": 1.55}, "Sc": {"coordination": 4.0, "bond_A": 2.084, "bader_charge_e": 1.9}, "N": {"coordination": 3.8, "bond_A": 2.007, "bader_charge_e": -1.69}}}, "r²SCAN": {"a_A": 3.33, "c_A": 5.302}, "PBEsol": {"a_A": 3.324, "c_A": 5.292}, "LDA": {"a_A": 3.293, "c_A": 5.244}, "gap_eV": {"r²SCAN+rVV10": 2.28, "r²SCAN": 2.29, "PBEsol": 1.88, "LDA": 2.06, "HSE06": 3.07}}, "layered hexagonal (held flat)": {"r²SCAN+rVV10": {"a_A": 3.482, "c_A": 4.635, "c_over_a": 1.331, "mean_u": 0.5, "least_and_most_buckling_of_a_column_A": [0.0, 0.0], "volume_per_cation_site_A3": 24.33, "by_element": {"Ga": {"coordination": 3.8, "bond_A": 1.99, "bader_charge_e": 1.67}, "In": {"coordination": 4.5, "bond_A": 2.175, "bader_charge_e": 1.62}, "Sc": {"coordination": 4.6, "bond_A": 2.129, "bader_charge_e": 1.9}, "N": {"coordination": 4.0, "bond_A": 2.048, "bader_charge_e": -1.72}}}, "r²SCAN": {"a_A": 3.485, "c_A": 4.663}, "PBEsol": {"a_A": 3.483, "c_A": 4.635}, "LDA": {"a_A": 3.453, "c_A": 4.588}, "gap_eV": {"r²SCAN+rVV10": 1.66, "r²SCAN": 1.64, "PBEsol": 1.24, "LDA": 1.44, "HSE06": 2.4}, "last_filled_and_first_empty_levels'_shifts_from_the_wurtzite_phase_eV": {"HSE06": [0.66, 0.0]}}, "rock salt": {"search": "PET-MAD relaxed 51 starts, of which 51 kept this phase, and r²SCAN+rVV10 refined 3.", "r²SCAN+rVV10": {"a_A": 4.369, "volume_per_cation_site_A3": 20.85, "by_element": {"Ga": {"coordination": 5.8, "bond_A": 2.139, "bader_charge_e": 1.7}, "Sc": {"coordination": 5.9, "bond_A": 2.213, "bader_charge_e": 1.93}, "In": {"coordination": 5.9, "bond_A": 2.25, "bader_charge_e": 1.68}, "N": {"coordination": 5.8, "bond_A": 2.172, "bader_charge_e": -1.75}}}, "r²SCAN": {"a_A": 4.381}, "PBEsol": {"a_A": 4.371}, "LDA": {"a_A": 4.332}, "gap_eV": {"r²SCAN+rVV10": 1.71, "r²SCAN": 1.71, "PBEsol": 1.2, "LDA": 1.27, "HSE06": 2.42}, "last_filled_and_first_empty_levels'_shifts_from_the_wurtzite_phase_eV": {"HSE06": [0.52, -0.12]}}, "zinc blende": {"search": "PET-MAD relaxed 51 starts, of which 51 kept this phase, and r²SCAN+rVV10 refined 2.", "r²SCAN+rVV10": {"a_A": 4.663, "volume_per_cation_site_A3": 25.35, "by_element": {"Ga": {"coordination": 4.0, "bond_A": 1.966, "bader_charge_e": 1.63}, "Sc": {"coordination": 4.0, "bond_A": 2.074, "bader_charge_e": 1.88}, "In": {"coordination": 4.0, "bond_A": 2.137, "bader_charge_e": 1.51}, "N": {"coordination": 3.9, "bond_A": 2.01, "bader_charge_e": -1.67}}}, "r²SCAN": {"a_A": 4.674}, "PBEsol": {"a_A": 4.664}, "LDA": {"a_A": 4.621}, "gap_eV": {"r²SCAN+rVV10": 2.23, "r²SCAN": 2.23, "PBEsol": 1.83, "LDA": 2.0, "HSE06": 3.01}, "last_filled_and_first_empty_levels'_shifts_from_the_wurtzite_phase_eV": {"HSE06": [-0.12, -0.18]}}}, "r²SCAN+rVV10_structure_of_the_wurtzite_phase": {"cell_A": [[9.971, 0.0, 0.0], [0.0, 11.514, 0.0], [0.0, 0.0, 10.576]], "fractional_positions": {"Ga": "0.0019 0.0025 0.0004; 0.1635 0.2488 0.0062; 0.9980 0.1617 0.2483; 0.1658 0.4115 0.2472; 0.9965 0.0000 0.4997; 0.9966 0.1600 0.7538; 0.0017 0.4963 0.0040; 0.1613 0.9219 0.2543; 0.0002 0.5011 0.5009; 0.1632 0.7535 0.5069; 0.9974 0.6701 0.7526; 0.1607 0.9194 0.7475; 0.3359 0.1692 0.2545; 0.5002 0.4093 0.2581; 0.5083 0.2504 0.4997; 0.3331 0.4981 0.0111; 0.4968 0.7532 0.0029; 0.5023 0.9215 0.2503; 0.4985 0.7507 0.4987; 0.4970 0.9173 0.7520; 0.8390 0.2435 0.0030; 0.6671 0.1654 0.2510; 0.8338 0.2476 0.4997; 0.6722 0.1634 0.7520; 0.8370 0.7542 0.0016; 0.8357 0.9251 0.2459; 0.6688 0.4972 0.4982; 0.8413 0.9195 0.7562", "In": "0.1611 0.2480 0.4957; 0.1666 0.4174 0.7566; 0.0043 0.6698 0.2477; 0.6688 0.0033 0.5044; 0.8381 0.4100 0.7471; 0.6669 0.4989 0.0024; 0.8338 0.7506 0.4991; 0.6680 0.6739 0.7531", "Sc": "0.1602 0.7516 0.9890; 0.3264 0.9995 0.0057; 0.4997 0.2516 0.0013; 0.3326 0.9942 0.4890; 0.3318 0.1613 0.7468; 0.5004 0.4136 0.7408; 0.3318 0.6738 0.2442; 0.3319 0.5029 0.4854; 0.3344 0.6696 0.7461; 0.6702 0.9978 0.9923; 0.8352 0.4085 0.2518; 0.6638 0.6712 0.2447", "N": "0.0022 0.0024 0.1865; 0.1653 0.2455 0.1951; 0.9865 0.1587 0.4328; 0.1549 0.4218 0.4315; 0.9988 0.0010 0.6872; 0.1544 0.2412 0.6971; 0.0011 0.1657 0.9415; 0.1681 0.4159 0.9589; 0.0071 0.4930 0.1865; 0.1707 0.7680 0.1823; 0.0122 0.6613 0.4480; 0.1519 0.9132 0.4398; 0.0014 0.5137 0.6846; 0.1571 0.7561 0.6964; 0.9868 0.6568 0.9401; 0.1569 0.9233 0.9320; 0.3314 0.0037 0.2081; 0.5013 0.2477 0.1987; 0.3474 0.1703 0.4403; 0.5091 0.4117 0.4441; 0.3306 0.9896 0.6893; 0.5112 0.2390 0.6865; 0.3249 0.1699 0.9446; 0.4864 0.4198 0.9381; 0.3350 0.4906 0.2008; 0.4979 0.7639 0.1860; 0.3289 0.6808 0.4444; 0.5037 0.9070 0.4332; 0.3358 0.5027 0.6790; 0.4980 0.7627 0.6825; 0.3389 0.6608 0.9496; 0.4941 0.9111 0.9370; 0.6655 0.0035 0.1933; 0.8337 0.2364 0.1876; 0.6698 0.1780 0.4356; 0.8368 0.4153 0.4514; 0.6690 0.9969 0.7103; 0.8357 0.2329 0.6846; 0.6762 0.1719 0.9366; 0.8463 0.4063 0.9514; 0.6591 0.4938 0.2044; 0.8326 0.7647 0.1863; 0.6544 0.6596 0.4425; 0.8425 0.9230 0.4294; 0.6670 0.5014 0.6831; 0.8453 0.7610 0.6997; 0.6669 0.6803 0.9568; 0.8473 0.9145 0.9407"}}, "run_times": ["one phase's search with PET-MAD, and its r²SCAN+rVV10 relaxations in our DFT code, 6 runs (96 atoms): 144 to 248 s each on 8 vCPUs (AMD EPYC, Intel Xeon).", "one route's r²SCAN+rVV10 relaxations and elastic bands in our DFT code, with starts and steps from PET-MAD (96 atoms): 1,073 s on 8 vCPUs (Intel Xeon).", "r²SCAN+rVV10 single points in our DFT code, with a search for lower electronic states and Bader charges (96 atoms): 578 s on 16 vCPUs (Intel Xeon).", "the phases, bands and saddle relaxed again in r²SCAN, in our DFT code, with steps from PET-MAD (96 atoms): 1,690 s on 8 vCPUs (Intel Xeon).", "r²SCAN single points in our DFT code, with a search for lower electronic states (96 atoms): 956 s on 8 vCPUs (Intel Xeon).", "the phases, bands and saddle relaxed again in PBEsol, in our DFT code, with steps from PET-MAD (96 atoms): 1,036 s on 8 vCPUs (Intel Xeon).", "PBEsol single points in our DFT code, with a search for lower electronic states (96 atoms): 308 s on 16 vCPUs (Intel Xeon).", "the phases, bands and saddle relaxed again in LDA, in our DFT code, with steps from PET-MAD (96 atoms): 489 s on 8 vCPUs (Intel Xeon).", "LDA single points in our DFT code, with a search for lower electronic states (96 atoms): 178 s on 16 vCPUs (Intel Xeon).", "HSE06 single points in our DFT code, with a search for lower electronic states (96 atoms): 1,448 s on 16 vCPUs (Intel Xeon)."]}